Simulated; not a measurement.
{"formula": "Ba2Zr7O16", "space_group": "R-3", "property": "point defect", "of": {"defect": "Nb on Zr's site", "site": ["Zr", "3a", 0, 0, 0]}, "method": {"name": "DD-RSH-CAM supercell at one k-point, with the atoms held where r²SCAN left them after a search in PBEsol, and corrected for its size", "program": "VASP 6.6.1, with our DFT code for the band gap and the permittivities, and pydefect 0.10.1 for the correction", "known_error": "Seventeen donors' levels were 0.19 eV from measured ones on average, but the six deeper than 0.1 eV were 0.4 off and the worst 1.7."}, "notes": ["VASP then ran DD-RSH-CAM on four of the defect's structures and on the perfect cell, with the atoms held. Those are the states that were stable in r²SCAN or might become so, with any other spin that lay lowest in PBEsol but that neither of the two could hold, and the hybrid hasn't tested any other charge. The valence-band top is the perfect cell's highest level, moved by r²SCAN's step from its k-point to the true top, and the gap of 6.5 eV is DD-RSH-CAM's by our DFT code. DD-RSH-CAM's share of exact exchange falls from 100% at short range to 22% at long range, which is the inverse of the crystal's electronic permittivity, and is half way between at 0.3 Å. Where a band edge is made of d levels whose shell isn't full, DD-RSH-CAM's gap can be far too wide: by 1 to 3 eV in the monoxides from MnO to NiO (Liu et al., 2020, J. Phys.: Condens. Matter 32, 015502). In our tests it is 0.7 eV too wide in TiO₂, whose shell is empty, and in LiCoO₂, whose cobalt has no moment, it is 6.5 eV where HSE06 gives 4.2.", "Where Nb has a partly filled d or f shell, its levels are less sure, since its structures and spins come from semilocal functionals, and a hybrid too can misplace such a shell.", "Each charge's spin was chosen at a k-point that splits degenerate levels, and in PBEsol unless another came close there, so a higher one may be the true one. Only the nearest neighbours are listed, so longer bonds may be left out.", "The remaining notes are on the crystal's structure and ground state.", "The gap in r²SCAN is typically 20 to 30% too narrow, by our tests."], "caution": "Some of these results are doubtful; see the notes after them.", "structure": {"cell": {"a": 6.479, "c": 27.197}, "sites": [["Ba", "6c", 0, 0, 0.3337], ["Zr", "3a", 0, 0, 0], ["Zr", "18f", 0.0021, 0.3689, 0.8837], ["O", "6c", 0, 0, 0.2342], ["O", "6c", 0, 0, 0.4315], ["O", "18f", 0.0054, 0.2693, 0.9551], ["O", "18f", 0.0132, 0.2889, 0.1374]], "relaxed_in": "r²SCAN", "starting_structure": "a calculated one from the Materials Project"}, "values": {"host_band_gap_eV": 6.49, "stable_charges": [1, 0, -1, -2], "transition_levels": [{"charges": "+1/0", "above_valence_band_eV": 4.78, "below_conduction_band_eV": 1.71}, {"charges": "0/-1", "above_valence_band_eV": 5.3, "below_conduction_band_eV": 1.19}, {"charges": "-1/-2", "above_valence_band_eV": 6.0, "below_conduction_band_eV": 0.49}]}, "ground_state": {"method": "r²SCAN", "program": "our DFT code", "energy_above_hull_meV_per_atom": 34, "magnetic_order": "none"}, "notes_on_the_results": {"notes": ["Charges from +1 to −3 were calculated, in a supercell of 75 atoms whose images lie 9.8 Å apart. There, at one mean-value k-point, away from Γ, VASP relaxed 16 defect structures with PBEsol, and then, with r²SCAN, the best at each charge that the defect held. A relaxation stops, often at its first step in the second functional, once it is predicted to gain under 4 meV more in the first or 8 meV in the second, and that gain is counted. One that runs out of steps may have up to 50 meV left. The size correction (after Kumagai and Oba) uses a static permittivity of 21 to 24 by axis. Of two sites it is on the one that is lowest at a charge of +1, by 0.50 eV in PBEsol. Its other charges were started only there, and on another site its levels may differ.", "As the Fermi level rises through the gap, the defect's charge goes from +1 to 0, then −1, then −2. (+1/0) lies 4.78 eV above the valence-band top and 1.71 eV below the conduction-band bottom. (0/−1) lies 5.30 eV above the valence-band top and 1.19 eV below the conduction-band bottom. (−1/−2) lies 6.00 eV above the valence-band top and 0.49 eV below the conduction-band bottom.", "Counting from the valence-band top, the study from r²SCAN's energies, in HSE06's gap of 5.4 eV, has (+1/0) at 4.29 eV; (0/−1) at 4.66 eV; (−1/−2) at 5.05 eV. That puts (+1/0) 1.14 eV, (0/−1) 0.76 eV and (−1/−2) 0.37 eV below HSE06's conduction-band bottom.", "At a charge of +1, it has 6 O at 2.03 Å, where Zr had 6 O at 2.12 Å. At a charge of 0, with one unpaired electron and 89% of the atoms' spin on one Nb, it has 6 O at 2.08 Å, where Zr had 6 O at 2.12 Å. At a charge of −1, with two unpaired electrons and 86% of the atoms' spin on one Nb, it has 6 O at 2.11 to 2.17 Å, where Zr had 6 O at 2.12 Å. At a charge of −2, with three unpaired electrons and 76% of the atoms' spin on one Nb, it has 6 O at 2.18 Å, where Zr had 6 O at 2.12 Å.", "In the study in r²SCAN, the last electron at a charge of −2 is bound hardly more deeply, if at all, than one that traps itself in the perfect crystal, which gains perhaps 0.23 eV with its self-interaction avoided. So it may belong or pass to the host, and that charge may not be stable."]}, "run_times": {"this_property": ["Our DFT code, r²SCAN DFPT permittivity and Born charges with their ground state (25 atoms, 32 k-points, further k-points of its own for the field's response): 90 s on 4 vCPUs (Intel Xeon Platinum 8488C).", "Our DFT code, RPA@r²SCAN dielectric matrix at one q-point with its ground state (25 atoms, 4 k-points, 1,375 empty bands, 150 eV screening cutoff): 33 s on 16 vCPUs (AMD EPYC).", "Our DFT code, DD-RSH-CAM single point (25 atoms, 25 k-points): 40 s on 16 vCPUs (AMD EPYC).", "Our DFT code, DD-RSH-CAM's screened stand-in single point with band energies (25 atoms, 25 k-points, bands at 4 k-points): 2.0 min on 16 vCPUs (AMD EPYC).", "Our DFT code, r²SCAN single point (25 atoms, 32 k-points): 13 s on 4 vCPUs (Intel Xeon Platinum 8259CL).", "Our DFT code, HSE06 single point with band energies (25 atoms, 25 k-points, bands at 4 k-points): 82 s on 16 vCPUs (AMD EPYC).", "Our DFT code, r²SCAN single point with band energies (25 atoms, 81 k-points, bands at 4 k-points): 16 s on 4 vCPUs (AMD EPYC).", "Our DFT code, r²SCAN DFPT Γ-point phonons, permittivity and Born charges with their ground state (25 atoms, 32 k-points, further k-points of its own for the field's response): 55 s on 16 vCPUs (Intel Xeon).", "pydefect, finite-size charge corrections, 21 runs: 2 to 3 s each on 4 vCPUs, summing to 51 s.", "Its runs, timed or not, include those on the perfect crystal, and the semilocal search for the defect's structures."]}}